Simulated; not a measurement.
{"about": "The threshold displacement energy is the least kinetic energy that one atom of a crystal has to be given for a defect to be left behind. It decides which ions and electrons damage the crystal in plasma etching, ion implantation and electron microscopy, and it depends strongly on the direction of the kick.", "case": "As, bonded to 4 Ga, in GaAs (zinc blende structure), kicked in one direction (about 3° off [−1 −1 −1], 3° from pointing at a bonded neighbour)", "series": ["Displacing As, bonded to 4 Ga, in GaAs (zinc blende structure), as the kick's direction (indexed in cubic axes) changes", "Displacing an atom X, bonded to 4 A, in crystals AX of the zinc blende structure, with the kick's direction fixed (about 3° off [−1 −1 −1], 3° from pointing at a bonded neighbour), as the crystal changes"], "method": "Born–Oppenheimer molecular dynamics in r²SCAN, in VASP (plane waves to 300 eV, the PAW files Ga, As, one mean-value k-point, no spin, and Gaussian smearing of 0.1 eV), in a cell of 144 atoms at the lattice constants of r²SCAN. One atom of the relaxed crystal is given the kick, and our own velocity Verlet integrator moves the atoms on VASP's forces. Friction on the half of the atoms that lie farthest from the kick stands in for the rest of the crystal. A trajectory ends once every atom is back on a site of its own element, though not necessarily its first one, or once the damage has stopped changing. What is left is then relaxed, and counts as damage if an atom is still out of place and the cell lies over 0.5 eV above the perfect one. The kick is raised in strides of 20%, or more while no atom gets far, and the first stride that leaves damage is halved. Where an atom first went over 1.8 bonds and came back, at under two thirds of the threshold, the kicks 9.5% on either side are tried too.", "limits": "The nuclei are classical and start at rest, with no thermal or zero-point motion, which would blur the threshold. The electrons stay in their lowest state without spin, so excited states and doping play no part. The cell as a whole is neutral, though a vacancy and an interstitial in it can take opposite charges. Damage counts as lasting if it's still there at the end, however small the barrier to its healing, so much of it may not survive at room temperature. A stronger kick doesn't always leave more damage, and a narrow window of damage can be missed between the kicks that were tried, or below them.", "tests_of_the_method": "The cell's size, the friction and the rules for ending a trajectory were tested without DFT, on 180 thresholds in eight classical models of Si, diamond, SiC, GaN, CdTe, quartz and MgO, against longer runs in cells of about 4,000 atoms with no friction, and with the damage relaxed in both. Of the thresholds for any damage, 60% were the same and 86% within 20%, but 8% differed by over a factor of 1.5, and those for a vacancy and an interstitial did about as well. In the same models a search in steps of 9.5% found a lower window of damage in a tenth of the cases, a median 30% lower. The PAW files' errors at short range are from two free atoms' energy in r²SCAN, in VASP at 400 eV, less that with all electrons, in PySCF. Of 24 relaxed vacancy–interstitial pairs that were drawn at random (in Al2O3, AlN, GaAs, Ge, MgO, Si3N4, SiC, SiGe, SiO2), and run for 0.5 ps at about 250 K, 24 lasted. ", "lab_check": "In tetrahedral semiconductors this method passed its check against measurements. It sets r²SCAN's least threshold for a vacancy and an interstitial, over 10 to 16 directions, against one study's least threshold for each atom, as measured by irradiation with electrons: Si in Si, 10.4 against 12.9 eV (−19%, Loferski and Rappaport, Phys. Rev. 111, 432 (1958)); Ge in Ge, 9.52 against 14.5 eV (−34%, Loferski and Rappaport, Phys. Rev. 111, 432 (1958)); C in diamond, 31.1 against 35 eV (−11%, Phys. Rev. B 14, 3690 (1976)); C in SiC (3C), 18 against 21 eV (−14%, Limoge, C. R. Physique 9, 370 (2008)); As in GaAs, 10.4 against 10 eV (+4%, Barry et al., IEEE Trans. Nucl. Sci. 37, 1726 (1990)); P in InP, 10.4 against 8 eV (+30%, Massarani and Bourgoin, Phys. Rev. B 34, 2470 (1986)); Ga in GaN, 23.7 against 19 eV (+25%, IEEE Trans. Nucl. Sci. (2002)). The median error is 19%, against a pass mark of 25%. Of the 13 pairs whose measured values differ by a factor of 1.5 or more, 11 are in the right order, against a mark of 80%, and the error in their log ratios is 32% of those ratios' size, against a mark of 50%. Our rule for an empty site was changed after InP's first results had been seen. That is 7 of the 14 atoms that were planned, and the rest were left out for their cost and their little use in chips. Indium in InP wasn't among them, as its two measurements disagree (3 to 4 eV, and 6.7), but our 10.4 eV is at least 55% over both, and with 6.7 the pairs' order would just miss its mark. Our damage may be among any element and has to last only a picosecond or less, whereas a measurement is put down to one element, and sees only defects that last far longer.", "crystal_in_r²SCAN": {"name": "GaAs (zinc blende structure)", "axes_in_which_directions_are_indexed_Å": {"a": [5.67, 0.0, 0.0], "b": [0.0, 5.67, 0.0], "c": [0.0, 0.0, 5.67]}, "volume_per_atom_Å³": 22.78, "masses_Da": {"Ga": 69.72, "As": 74.92}, "shortest_distance_between_the_supercell's_images_Å": 16.5, "the_struck_atom's_bonds_Å": {"Ga": [2.46, 2.46, 2.46, 2.46]}, "the_struck_atom's_Bader_charge": -0.66, "mean_Bader_charges": {"Ga": 0.66, "As": -0.66}}, "direction": {"name": "about 3° off [−1 −1 −1], 3° from pointing at a bonded neighbour", "unit_vector": [-0.535, -0.607, -0.587], "atoms_near_its_line": [{"element": "Ga", "ahead_Å": 2.45, "aside_Å": 0.13}, {"element": "As", "ahead_Å": 3.18, "aside_Å": 2.44}, {"element": "As", "ahead_Å": 3.24, "aside_Å": 2.36}, {"element": "As", "ahead_Å": 3.39, "aside_Å": 2.15}]}, "threshold_displacement_energy_in_r²SCAN": {"for_any_lasting_damage": {"eV": 10.4, "between_eV": [9.95, 10.9]}, "for_a_vacancy_and_an_interstitial": {"eV": 10.4, "between_eV": [9.95, 10.9]}, "about": "Each is the middle of the two kicks that it lies between. The second needs an empty site: one that is left over when as many sites as possible are each given an atom of their own, within 0.8 of their shortest bond, or 0.65 for an atom of another element that has a nearer site. The second is usually sought up to three times the first, or 153 eV. The first also counts switched bonds and swapped atoms, if they cost over 0.5 eV. Either counts damage among any of the crystal's elements, and not only the struck one."}, "kicks_tried_in_r²SCAN": [{"kick_eV": 6.91, "outcome": "no damage: the crystal healed", "farthest_move_of_the_struck_atom_Å": 0.79, "most_kinetic_energy_of_another_atom_eV": 4.4, "fs": 304, "steps": 56, "drift_in_energy_as_percent_of_the_kick": -0.1}, {"kick_eV": 8.29, "outcome": "no damage: the crystal healed", "farthest_move_of_the_struck_atom_Å": 0.94, "most_kinetic_energy_of_another_atom_eV": 5.4, "fs": 452, "steps": 86, "drift_in_energy_as_percent_of_the_kick": 0.3}, {"kick_eV": 9.95, "outcome": "no damage: the crystal healed", "farthest_move_of_the_struck_atom_Å": 0.89, "most_kinetic_energy_of_another_atom_eV": 6.8, "fs": 703, "steps": 125, "drift_in_energy_as_percent_of_the_kick": 0.5}, {"kick_eV": 10.9, "outcome": "damage (empty sites: 1 Ga; atoms between sites or sharing one: 1 Ga)", "farthest_move_of_the_struck_atom_Å": 0.92, "most_kinetic_energy_of_another_atom_eV": 7.5, "stored_energy_eV": 5.29, "fs": 654, "steps": 109, "drift_in_energy_as_percent_of_the_kick": 0.2}, {"kick_eV": 11.9, "outcome": "damage (empty sites: 1 Ga; atoms between sites or sharing one: 1 Ga)", "farthest_move_of_the_struck_atom_Å": 0.94, "most_kinetic_energy_of_another_atom_eV": 8.4, "stored_energy_eV": 5.3, "fs": 517, "steps": 94, "drift_in_energy_as_percent_of_the_kick": 0.2}], "course_of_the_weakest_damaging_kick_in_r²SCAN": {"kick_eV": 10.9, "columns": ["fs", "the struck atom's distance from its site, Å", "its kinetic energy, eV", "the cell's potential energy, eV"], "rows": [[7.31, 0.38, 9.7, 1.18], [9.56, 0.49, 8.66, 2.15], [11.94, 0.6, 7.17, 3.5], [17.64, 0.8, 2.82, 6.42], [27.71, 0.92, 0.05, 3.87], [40.23, 0.83, 0.55, 2.65], [61.81, 0.53, 1.11, 3.86], [89.45, 0.15, 0.46, 7.04], [136.28, 0.08, 0.03, 7.43], [203.78, 0.1, 0.04, 8.8], [301.28, 0.48, 0.04, 7.03], [451.28, 0.32, 0.5, 7.58]], "highest_potential_energy": {"eV": 8.94, "as_percent_of_the_kick": 82, "fs": 218.8, "the_struck_atom's_distance_from_its_site_Å": 0.08}, "most_kinetic_energy_of_another_atom": {"element": "Ga", "eV": 7.52, "fs": 32.8}, "closest_approaches_Å": {"As–As": 3.12, "As–Ga": 1.76, "Ga–Ga": 2.53}, "error_of_the_PAW_files_for_two_free_atoms_that_close_as_percent_of_the_kick": {"As–Ga": 0.8}}, "what_it_leaves_in_r²SCAN": {"kick_eV": 10.9, "the_struck_atom_ends": "on its own site, 0.2 Å from its start", "empty_sites": [{"element": "Ga", "from_the_struck_atom's_site_Å": 2.46}], "atoms_out_of_place": 1, "those_atoms": [{"atom": "another Ga (number 0)", "moved_Å": 4.75, "nearest_site": "As", "from_that_site_Å": 2.4, "from_the_nearest_empty_site_or_its_periodic_image_Å": 4.75, "neighbours_Å": [["As", 2.47], ["As", 2.47], ["As", 2.47], ["As", 2.55], ["Ga", 3.0], ["Ga", 3.0], ["Ga", 3.0], ["Ga", 3.03]]}], "atoms_that_took_a_like_atom's_site": 0, "stored_energy_eV": 5.29, "stored_as_percent_of_the_kick": 49}, "energies_by_method": {"about": "Single points in VASP, without spin, on the r²SCAN structures from the kick of 10.9 eV, each less the perfect cell's energy in the same method. They show how far the methods agree on the energies behind the threshold, and aren't thresholds themselves.", "potential_energy_of_its_highest_frame": {"r²SCAN": {"eV": 8.94}, "PBEsol": {"eV": 7.67, "percent_over_r²SCAN": -14.2}, "RPBE": {"eV": 7.67, "percent_over_r²SCAN": -14.3}, "HSE06": {"eV": 9.18, "percent_over_r²SCAN": 2.6}, "with_other_settings": {"r²SCAN on four k-points": {"eV": 8.97, "percent_over_r²SCAN": 0.3}}, "the_methods_agree_on_its_sign": true}, "energy_stored_in_the_relaxed_damage": {"r²SCAN": {"eV": 5.29}, "PBEsol": {"eV": 4.46, "percent_over_r²SCAN": -15.8}, "RPBE": {"eV": 4.44, "percent_over_r²SCAN": -16.1}, "HSE06": {"eV": 5.5, "percent_over_r²SCAN": 3.9}, "with_other_settings": {"r²SCAN on four k-points": {"eV": 5.32, "percent_over_r²SCAN": 0.4}}, "the_methods_agree_on_its_sign": true}, "spin": "In r²SCAN, a start from parallel moments on the atoms around the damage finds no lower state with spin."}, "projectiles_from_r²SCAN's_threshold_for_any_damage": {"about": "The least energy with which each could hand a free atom of this element 10.4 eV, in one head-on collision. These aren't a real ion's thresholds: it loses energy on its way in and pushes on several atoms at once, but in a compound can hand on more by way of another element's atom.", "ions_eV": {"H": 198.0, "He": 54.0, "B": 23.6, "F": 16.1, "Ar": 11.5, "As": 10.4, "Xe": 11.2}, "electron_keV": 279.0}, "structures": {"about": "Lengths are in Å, positions are Cartesian, and atoms are counted from 0.", "primitive_cell": {"symbols": ["Ga", "As"], "cell": [[0.0, 2.8349, 2.8349], [2.8349, 0.0, 2.8349], [2.8349, 2.8349, 0.0]], "positions": [[0.0, 0.0, 0.0], [1.4174, 1.4174, 1.4174]]}, "struck_atom_of_the_primitive_cell": 1, "supercell_in_primitive_vectors": [[-5, 2, 2], [-2, 5, -1], [2, 1, -5]], "struck_atom_of_the_supercell": {"number": 1, "starts_at": [15.592, -9.922, -1.417]}, "supercell_after_the_kick_of_10.9_eV": {"symbols": ["Ga", "As", "Ga", "As", "Ga", "As", "Ga", "As", "Ga", "As", "Ga", "As", "Ga", "As", "Ga", "As", "Ga", "As", "Ga", "As", "Ga", "As", "Ga", "As", "Ga", "As", "Ga", "As", "Ga", "As", "Ga", "As", "Ga", "As", "Ga", "As", "Ga", "As", "Ga", "As", "Ga", "As", "Ga", "As", "Ga", "As", "Ga", "As", "Ga", "As", "Ga", "As", "Ga", "As", "Ga", "As", "Ga", "As", "Ga", "As", "Ga", "As", "Ga", "As", "Ga", "As", "Ga", "As", "Ga", "As", "Ga", "As", "Ga", "As", "Ga", "As", "Ga", "As", "Ga", "As", "Ga", "As", "Ga", "As", "Ga", "As", "Ga", "As", "Ga", "As", "Ga", "As", "Ga", "As", "Ga", "As", "Ga", "As", "Ga", "As", "Ga", "As", "Ga", "As", "Ga", "As", "Ga", "As", "Ga", "As", "Ga", "As", "Ga", "As", "Ga", "As", "Ga", "As", "Ga", "As", "Ga", "As", "Ga", "As", "Ga", "As", "Ga", "As", "Ga", "As", "Ga", "As", "Ga", "As", "Ga", "As", "Ga", "As", "Ga", "As", "Ga", "As", "Ga", "As"], "cell": [[11.3395, -8.5046, -8.5046], [11.3395, -8.5046, 8.5046], [-11.3395, -8.5046, 8.5046]], "positions": [[11.43, -14.08, -5.58], [15.45, -10.07, -1.56], [14.09, -14.09, -0.05], [15.59, -12.74, 1.39], [14.17, -17.0, 2.83], [15.6, -15.58, 4.24], [16.99, -14.14, 2.81], [18.42, -12.76, 4.25], [14.17, -19.84, 5.67], [15.6, -18.43, 7.09], [8.51, -8.46, -5.67], [9.94, -7.09, -4.24], [8.44, -11.21, -2.7], [9.99, -9.9, -1.39], [11.42, -8.56, -2.92], [12.77, -7.12, -1.42], [8.51, -14.17, 0.05], [9.94, -12.75, 1.42], [11.42, -11.43, -0.05], [12.77, -9.92, 1.39], [8.48, -17.03, 2.86], [9.92, -15.59, 4.25], [11.34, -14.18, 2.83], [12.76, -12.75, 4.24], [14.17, -11.33, 2.8], [15.59, -9.92, 4.25], [8.47, -19.84, 5.67], [9.94, -18.43, 7.09], [11.33, -17.01, 5.65], [12.78, -15.61, 7.06], [14.18, -14.16, 5.65], [15.61, -12.77, 7.08], [8.48, -22.66, 8.48], [9.92, -21.27, 9.92], [5.67, -8.48, -2.83], [7.11, -7.08, -1.42], [2.83, -14.18, 0.01], [4.26, -12.77, 1.43], [5.67, -11.33, 0.02], [7.11, -9.92, 1.42], [8.53, -8.5, 0.0], [9.94, -7.08, 1.42], [2.75, -17.06, 2.92], [4.25, -15.62, 4.27], [5.65, -14.2, 2.86], [7.08, -12.76, 4.25], [8.52, -11.35, 2.84], [9.93, -9.91, 4.25], [11.36, -8.52, 2.81], [12.75, -7.09, 4.25], [5.6, -17.09, 5.75], [7.08, -15.58, 7.08], [8.5, -14.18, 5.66], [9.9, -12.73, 7.06], [11.35, -11.33, 5.65], [12.75, -9.9, 7.08], [5.6, -19.77, 8.43], [7.08, -18.43, 9.94], [8.43, -17.07, 8.44], [9.96, -15.55, 9.96], [-0.01, -11.36, 0.0], [1.44, -9.95, 1.4], [2.85, -8.51, 0.0], [4.29, -7.11, 1.39], [5.71, -5.66, 0.01], [7.09, -4.24, 1.44], [0.0, -14.18, 2.83], [1.42, -12.77, 4.26], [2.84, -11.36, 2.85], [4.27, -9.92, 4.24], [5.71, -8.5, 2.84], [7.09, -7.07, 4.26], [2.83, -14.21, 5.68], [4.25, -12.76, 7.09], [5.68, -11.35, 5.68], [7.08, -9.91, 7.08], [8.51, -8.49, 5.66], [9.92, -7.07, 7.08], [2.91, -17.08, 8.43], [4.24, -15.6, 9.91], [5.65, -14.18, 8.51], [7.06, -12.73, 9.91], [8.5, -11.32, 8.5], [9.9, -9.88, 9.9], [5.65, -17.0, 11.33], [7.06, -15.61, 12.79], [0.04, -5.62, -0.1], [1.47, -4.2, 1.4], [2.96, -2.7, -0.07], [4.27, -1.4, 1.49], [-2.84, -11.35, 2.83], [-1.44, -9.95, 4.28], [0.04, -8.61, 2.88], [1.46, -7.1, 4.3], [3.09, -5.6, 2.9], [4.1, -4.06, 4.45], [-2.82, -14.17, 5.66], [-1.41, -12.76, 7.1], [0.01, -11.36, 5.68], [1.41, -9.92, 7.11], [2.96, -8.57, 5.8], [4.27, -7.02, 7.11], [5.62, -5.59, 5.58], [7.06, -4.24, 7.09], [0.02, -14.2, 8.49], [1.41, -12.76, 9.92], [2.84, -11.35, 8.52], [4.25, -9.91, 9.92], [5.67, -8.48, 8.5], [7.08, -7.07, 9.92], [2.84, -14.18, 11.33], [4.24, -12.75, 12.76], [5.65, -11.33, 11.35], [7.09, -9.9, 12.75], [2.84, -16.99, 14.16], [4.25, -15.59, 15.61], [0.0, 0.04, 0.0], [1.43, 1.42, 1.44], [-2.95, -5.63, 2.88], [-1.44, -4.21, 4.3], [0.06, -2.57, 2.89], [1.61, -1.58, 4.45], [-5.66, -11.33, 5.66], [-4.26, -9.93, 7.1], [-2.85, -8.51, 5.69], [-1.44, -7.11, 7.13], [0.06, -5.61, 5.93], [1.6, -4.06, 6.93], [-2.83, -11.35, 8.51], [-1.42, -9.93, 9.94], [0.0, -8.5, 8.55], [1.43, -7.07, 9.92], [-2.83, -14.18, 11.34], [-1.42, -12.75, 12.77], [0.0, -11.35, 11.34], [1.42, -9.92, 12.75], [0.0, -14.17, 14.17], [1.42, -12.76, 15.59], [-5.69, -5.66, 5.68], [-4.25, -4.26, 7.11], [-5.67, -8.51, 8.53], [-4.26, -7.09, 9.94], [-5.72, -11.43, 11.42], [-4.28, -9.92, 12.77]]}}, "run_times": ["r²SCAN relaxation of the crystal's own cell in VASP (2 atoms): 49 s on 16 vCPUs (AMD EPYC).", "r²SCAN relaxation in VASP (144 atoms): 254 s on 32 vCPUs (Intel Xeon).", "a leg of a r²SCAN trajectory in VASP, 7 runs (144 atoms): 901 to 3,689 s each on 32 vCPUs (AMD EPYC, Intel Xeon).", "r²SCAN relaxation after a trajectory, in VASP, 2 runs (144 atoms): 302 to 341 s each on 32 vCPUs (AMD EPYC).", "single points in VASP (r²SCAN, PBEsol, RPBE), 3 runs (144 atoms): 123 to 275 s each on 32 vCPUs (AMD EPYC, Intel Xeon).", "single point in VASP (r²SCAN), 4 runs (144 atoms): 188 to 268 s each on 32 vCPUs (AMD EPYC).", "single points in VASP (r²SCAN, HSE06), 3 runs (144 atoms): 1,204 to 1,401 s each on 32 vCPUs (AMD EPYC, Intel Xeon).", "r²SCAN single point in VASP, with Bader's charges by critic2 (144 atoms): 173 s on 32 vCPUs (AMD EPYC)."]}